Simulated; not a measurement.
{"formula": "SrAu2S2", "space_group": "I4_1/amd", "property": "point defect", "of": {"defect": "Sr on Au's site"}, "method": {"name": "HSE06 supercell at one k-point, with the atoms held where r²SCAN+rVV10 left them after a search in PBEsol, and corrected for its size", "program": "VASP 6.6.1, with our DFT code for the band gap and the permittivities, and pydefect 0.10.1 for the correction"}, "notes": ["Charges from +1 to −3 were calculated, in a supercell of 50 atoms whose images lie 11.6 Å apart. There, at one mean-value k-point, away from Γ, VASP relaxed 18 defect structures with PBEsol, and then, with r²SCAN+rVV10, the best at each charge that the defect held. A relaxation stops, often at its first step in the second functional, once it is predicted to gain under 4 meV more in the first or 8 meV in the second, and that gain is counted. One that runs out of steps may have up to 50 meV left. The size correction (after Kumagai and Oba) uses a static permittivity of 10.6 to 13.2 by axis.", "The remaining notes are on the crystal's structure and ground state.", "The gap in r²SCAN+rVV10 is typically 20 to 30% too narrow, by our tests.", "With spin–orbit coupling a gap in r²SCAN+rVV10 is usually too narrow, so it needn't be nearer the real one than the gap without."], "caution": "Some of these results are doubtful; see the notes after them.", "structure": {"origin_choice": 2, "cell": {"a": 6.139, "c": 12.59}, "sites": [["Sr", "4a", 0, 0.75, 0.125], ["Au", "8d", 0, 0, 0.5], ["S", "8e", 0, 0.25, 0.1123]], "relaxed_in": "r²SCAN+rVV10", "starting_structure": "a calculated one, made by putting other elements into a structure from the Materials Project or the Crystallography Open Database and relaxing it with the learned potential PET-OMat"}, "values": {"host_band_gap_eV": 2.43, "stable_charges": [1, 0, -1], "transition_levels": [{"charges": "+1/0", "above_valence_band_eV": 2.08, "below_conduction_band_eV": 0.35}, {"charges": "0/-1", "above_valence_band_eV": 2.37, "below_conduction_band_eV": 0.06}]}, "ground_state": {"method": "r²SCAN+rVV10", "program": "our DFT code", "energy_above_hull_meV_per_atom": 6, "magnetic_order": "none"}, "notes_on_the_results": {"notes": ["VASP then ran HSE06 on four of the defect's structures and on the perfect cell, with the atoms held. Those are the states that were stable in r²SCAN or might become so, and the hybrid hasn't tested any other charge. The valence-band top is the perfect cell's highest level, moved by r²SCAN's step from its k-point to the true top, and the gap of 2.4 eV is HSE06's by our DFT code. These values leave out spin–orbit coupling, which narrows the ground state's gap by 0.19 eV.", "As the Fermi level rises through the gap, the defect's charge goes from +1 to 0, then −1. (+1/0) lies 2.08 eV above the valence-band top and 0.35 eV below the conduction-band bottom. (0/−1) lies 2.37 eV above the valence-band top and 0.06 eV below the conduction-band bottom.", "Counting from the valence-band top, the study from r²SCAN+rVV10's energies, in the same gap, has (+1/0) at 1.77 eV; (0/−1) at 2.24 eV.", "At a charge of +1, it has 5 S at 2.85 to 3.01 Å and 3 Au at 3.10 to 3.20 Å, where Au had 2 S at 2.32 Å and 1 Au at 3.07 Å, and lies 1.9 Å off the site, and one Au atom has moved 1.3 Å off its site. At a charge of 0, with one unpaired electron and 33% of the atoms' spin on three Au, it has 5 S at 2.88 to 3.03 Å and 3 Au at 3.35 to 3.39 Å, where Au had 2 S at 2.32 Å and 1 Au at 3.07 Å, and lies 2.1 Å off the site, and 3 Au atoms have moved 1.1 to 1.4 Å off their sites. At a charge of −1, it has 5 S at 2.89 to 3.01 Å and 3 Au at 3.22 to 3.44 Å, where Au had 2 S at 2.32 Å and 1 Au at 3.07 Å, and lies 2.0 Å off the site, and 3 Au atoms have moved 1.1 to 1.4 Å off their sites.", "At a charge of −1 and −3 at least one starting structure didn't settle, or rearranged the whole cell, and is left out.", "At a charge of 0 and −1 it has moved so far that it is really an interstitial beside a vacancy. Only the nearest neighbours are listed, so longer bonds may be left out.", "The level (0/−1) lies so near the conduction-band bottom that the charge −1 may not be stable. HSE06 often makes so wide a gap too narrow, by a few tenths of an eV or, in the widest, by over 2 eV, so levels may lie further from one edge or both than is given, and one just inside the true gap may be missed."], "on_the_method": {"known_error": "This sort of defect wasn't checked systematically, but donors' levels deeper than 0.1 eV were 0.3 eV from measured ones on average, and anion vacancies' 0.5 eV."}}, "run_times": {"this_property": ["Our DFT code, r²SCAN single point, 2 runs (10 atoms): 11 s (36 k-points) and 11 s (144 k-points) on 4 vCPUs (AMD EPYC).", "Our DFT code, r²SCAN single point with band energies, 2 runs (10 atoms, 36 k-points): 9 s (bands at 19 k-points) and 16 s (bands at 49 k-points) on 4 vCPUs (AMD EPYC).", "Our DFT code, HSE06 single point with band energies (10 atoms, 75 k-points, bands at 2 k-points): 58 s on 16 vCPUs (AMD EPYC).", "Our DFT code, r²SCAN single point with band energies (10 atoms, 75 k-points, bands at 4 k-points): 7 s on 4 vCPUs (AMD EPYC).", "Our DFT code, r²SCAN DFPT Γ-point phonons, permittivity and Born charges with their ground state (10 atoms, 75 k-points, further k-points of its own for the field's response): 44 s on 16 vCPUs (AMD EPYC).", "pydefect, finite-size charge corrections, 22 runs: 2 to 4 s each on 4 vCPUs, summing to 50 s.", "Its runs, timed or not, include those on the perfect crystal, and the semilocal search for the defect's structures."]}}